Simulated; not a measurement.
{"formula": "Ca3MgPd3", "space_group": "Cmcm", "property": "relaxed structure and formation energy", "method": {"name": "r²SCAN", "program": "dft", "known_error": "On alloys and other crystals with few anions or none in our tests, it missed measured formation enthalpies by 0.05 eV per atom and volumes by 1.5% on average. Its competing phases and elements may have used any of our builds. Put on one zero, their energies agreed within 0.13 meV per atom in nine of ten, but about one magnetic run in fifty ended in another state."}, "notes": ["A learned potential took the relaxation's first steps, and DFT finished it. No distortion of lower symmetry was looked for, except any that an order of spins or orbitals brings, so the crystal may be unstable against one.", "The hull is built from a list of measured and predicted phases of these elements, in the same method. Most of those were relaxed by a learned potential and then loosely by DFT, which in a few left the potential's cell as it was.", "In our tests the cohesive energies of 22 transition metals missed by 0.4 eV per atom on average, and a compound carries its elements' errors in proportion.", "The states at the Fermi level are averaged over about 0.1 eV.", "A label such as Ca1 counts that element's sites, in the structure's order.", "The formation energy is relative to fcc Ca, hcp Mg and fcc Pd (ferromagnetic in r²SCAN, unlike the real metal; the moments lower that metal by about 10 meV per Pd atom).", "Our list of phases has no other structure of this formula, so none was compared."], "structure": {"cell": {"a": 4.279, "b": 10.675, "c": 14.08}, "sites": [["Ca", "4c", 0, 0.016, 0.25], ["Ca", "8f", 0, 0.294, 0.1071], ["Mg", "4a", 0, 0, 0], ["Pd", "4c", 0, 0.7231, 0.25], ["Pd", "8f", 0, 0.417, 0.5888]], "relaxed_in": "r²SCAN", "before_relaxation": {"source": "a calculated one from the Alexandria database", "space_group": "Cmcm", "cell": {"a": 4.336, "b": 10.678, "c": 14.133}, "sites": [["Ca", "4c", 0, 0.0165, 0.25], ["Ca", "8f", 0, 0.2946, 0.1068], ["Mg", "4a", 0, 0, 0], ["Pd", "4c", 0, 0.7263, 0.25], ["Pd", "8f", 0, 0.417, 0.5886]]}}, "values": {"formation_energy_eV_per_atom": -0.665, "energy_above_hull_meV_per_atom": 0, "cohesive_energy_eV_per_atom": 3.56, "band_gap_eV": 0.0, "states_at_fermi_level_per_eV_per_atom": 0.36, "unenhanced_sommerfeld_coefficient_mJ_per_K2_per_mol_of_atoms": 0.86, "density_g_per_cm3": 4.79, "volume_Å3_per_atom": 22.97, "magnetic_order": "none", "dimensions_of_bonding": 3, "is_polar": false, "nearest_neighbours_Å": {"Mg–Pd": 2.63, "Pd–Pd": 2.72, "Ca–Pd": 3.03}, "neighbours": {"Ca1": "7 Pd (2 at 3.08, 1 at 3.13 and 4 at 3.20 Å), 2 Mg at 3.52 Å and 6 Ca (2 at 3.59 and 4 at 3.77 Å)", "Ca2": "6 Pd at 3.03 to 3.12 Å, 3 Mg (2 at 3.42 and 1 at 3.48 Å) and 5 Ca (1 at 3.59, 2 at 3.77 and 2 at 3.82 Å)", "Mg": "4 Pd at 2.63 Å and 8 Ca (4 at 3.42, 2 at 3.48 and 2 at 3.52 Å) [distorted icosahedron]", "Pd1": "2 Pd at 2.72 Å (113° apart) and 7 Ca (4 at 3.03, 2 at 3.08 and 1 at 3.13 Å)", "Pd2": "2 Mg at 2.63 Å, 2 Pd at 2.72 and 3.06 Å and 6 Ca at 3.05 to 3.20 Å"}, "lowest_mixture_of_other_formulas": [{"formula": "Ca2MgPd2", "space_group": "Immm", "share_of_atoms": 0.714, "formation_energy_eV_per_atom": -0.658, "structure_is_from": "the Materials Project"}, {"formula": "CaPd", "space_group": "Cmcm", "share_of_atoms": 0.286, "formation_energy_eV_per_atom": -0.67, "structure_is_by_analogy": true}], "energy_above_that_mixture_meV_per_atom": -4}, "notes_on_the_results": {"notes": ["The relaxed crystal is itself among the listed phases, one from Alexandria.", "No lower state came from starting with parallel spins."]}, "run_times": {"relaxation_and_ground_state": ["The learned potential PET-MAD, first guess at the structure, which DFT may not use (14 atoms): 12 s on 4 vCPUs (Intel Xeon).", "r²SCAN single point, 2 runs (14 atoms): 15 s (120 k-points, light settings) and 22 s (40 k-points, spin-polarised) on 4 vCPUs (AMD EPYC).", "r²SCAN single point, 3 runs (14 atoms): from 11 s (120 k-points, spin-polarised, light settings) to 12 s (288 k-points) on 16 vCPUs (AMD EPYC), summing to 35 s.", "r²SCAN relaxation (14 atoms, 180 k-points, 4 steps): 13 s on 16 vCPUs (AMD EPYC).", "r²SCAN single point with band energies (14 atoms, 180 k-points, bands at 150 k-points): 20 s on 16 vCPUs (AMD EPYC).", "Together these used 21 vCPU-minutes."]}}